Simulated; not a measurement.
{"formula": "Dy2OS2", "space_group": "Pnma", "property": "band gap", "method": {"name": "HSE06, without phonons or spin–orbit coupling", "program": "our DFT code", "known_error": "In our tests on six semiconductors with 4f electrons in the core, HSE06's gap was narrower than the measured one, mostly an edge of absorption, by 0.35 eV on average and by up to 0.6."}, "notes": ["Real 4f levels can lie within the gap, and absorb light below it.", "The remaining notes are on the crystal's structure and ground state.", "Dy is calculated as trivalent, with its 4f electrons held in the core, so their moment and levels are left out. Its PAW file is pslibrary's, regenerated with an added f projector that was set by agreement with VASP."], "values": {"band_gap_eV": 3.13, "gap_type": "direct", "valence_top_at": "Γ", "conduction_bottom_at": "Γ", "least_direct_gap_eV": 3.13}, "structure": {"cell": {"a": 15.536, "b": 3.796, "c": 6.727}, "sites": [["Dy", "4c", 0.0408, 0.25, 0.2054], ["Dy", "4c", 0.1645, 0.25, 0.7557], ["O", "4c", 0.0307, 0.25, 0.8689], ["S", "4c", 0.3187, 0.25, 0.5454], ["S", "4c", 0.4004, 0.25, 0.0133]], "relaxed_in": "r²SCAN", "starting_structure": "a measured one from the Crystallography Open Database"}, "ground_state": {"method": "r²SCAN", "program": "our DFT code", "energy_above_hull_meV_per_atom": 12, "band_gap_eV": 2.56, "magnetic_order_without_4f_moments": "none"}, "run_times": {"this_property": ["Our DFT code, HSE06 single point with band energies (20 atoms, 24 k-points, bands at 2 k-points): 3.4 min on 16 vCPUs (AMD EPYC)."]}}